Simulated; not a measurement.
{"material": "amorphous Hf₀.₉Sr₀.₁O₁.₁₆N₀.₅ on GaN", "family": "amorphous insulators on GaN and silicon carbide", "design": {"channel": "GaN", "host": "Hf", "guest": "Sr", "share": 0.1, "nitrogen": 0.3}, "what": "one cell of amorphous Hf₀.₉Sr₀.₁O₁.₁₆N₀.₅", "formula": "Hf36Sr4N20O46", "method": "Quenched from the melt with the learned potential PET-MAD, which also gave the vibrations, and relaxed with its cell in r²SCAN (our DFT code). The gap with vibrations is from one snapshot, so its difference from the gap at rest is noisy. A gap is at Γ. It passes over one filled level for every 20 anions, and up to as many empty ones that are spread over fewer than ten atoms. The optical permittivity is from r²SCAN in VASP.", "check_against_measurements": {"summary": "Barriers for holes were compared with 18 photoemission values from three groups, mostly of simple oxides on GaN. A change of insulator within one group's values was 0.63 eV off, against 1.03 eV for predicting no change, but among the metal oxides alone it was hardly better than predicting no change. Barriers for electrons failed the same check (1.6 eV off, no better than no change), and oxynitrides, the interface's own dipole and the other properties are unchecked.", "properties": {"barrier for holes": {"bar": "missed, with an error in a change of 0.63 eV, where 0.5 was allowed and predicting no change gives 1.03", "least_change_taken_as_resolved": "0.65 eV"}}, "failed": {"barrier for electrons": "an error in a change of 1.63 eV, against a bar of 0.50 and 1.60 for predicting no change"}}, "known_limit": "Against 12 measured cases on GaN and SiC, ten of this method's conduction edges were within about 0.8 eV, as often high as low. MgO's was about 3 eV too low, and that of an oxide of Al and Ti 1.5 eV too high. So a change in the barrier for electrons between insulators was no better than predicting none.", "caveats": ["By our own rule, a cell is partly crystallised if its cations' strongest Bragg peak is over half a perfect crystal's. Glassy ones have 0.15 to 0.4 of it, and some lie between.", "The hybrid's gaps of these glasses can miss those of real films by about 2 eV either way. Silica's is 9.9 eV against a measured 8.9 (Afanas'ev and Stesmans, 2000), and MgO's barriers on GaN are 2.3 eV for holes and 0.1 for electrons, against a measured 1.2 and 2.8 (Supardan and colleagues, 2019)."], "quench_ps": 13.8, "partly_crystallised": false, "density_g_cm3": 8.791, "optical_permittivity_zz": 4.713, "gap_ev": {"r2scan": 3.027, "hse06": 3.831, "dielectric_dependent_pbe0": 4.275, "dielectric_dependent_pbe0_with_vibrations": 4.194}, "cations": {"Hf": {"anions_around": 5.806, "median_bond_angstrom": 2.116}, "Sr": {"anions_around": 6.75, "median_bond_angstrom": 2.641}}, "largest_force_left_ev_angstrom": 0.044, "structure_from_learned_potential": {"lattice_angstrom": [[11.317, 0.0, 0.0], [0.0, 11.317, 0.0], [0.0, 0.0, 11.317]], "sites_fractional": [["O", 0.836, 0.5714, 0.7523], ["Hf", 0.1517, 0.5707, 0.3043], ["Hf", 0.8367, 0.1059, 0.1566], ["Hf", 0.2796, 0.4814, 0.5804], ["Hf", 0.1154, 0.2189, 0.9742], ["Hf", 0.2421, 0.8608, 0.9811], ["O", 0.6162, 0.9483, 0.7742], ["O", 0.6396, 0.7312, 0.0554], ["O", 0.3367, 0.5877, 0.2449], ["N", 0.2865, 0.0758, 0.6186], ["O", 0.2415, 0.1893, 0.1012], ["O", 0.578, 0.5064, 0.8978], ["Sr", 0.8465, 0.6259, 0.9909], ["Hf", 0.1652, 0.0579, 0.1867], ["N", 0.3543, 0.4345, 0.7583], ["Hf", 0.8422, 0.2313, 0.9209], ["Hf", 0.6881, 0.832, 0.1888], ["Hf", 0.9511, 0.4371, 0.7886], ["Hf", 0.8443, 0.1839, 0.5663], ["Hf", 0.0086, 0.3237, 0.2376], ["O", 0.789, 0.8362, 0.6605], ["O", 0.2932, 0.939, 0.1484], ["O", 0.6933, 0.2426, 0.4781], ["N", 0.8758, 0.1981, 0.3166], ["N", 0.8261, 0.0495, 0.9707], ["Hf", 0.6075, 0.799, 0.669], ["Hf", 0.9598, 0.9236, 0.9869], ["N", 0.9646, 0.2331, 0.078], ["O", 0.3361, 0.5578, 0.9822], ["Hf", 0.1657, 0.0246, 0.7416], ["N", 0.9873, 0.8492, 0.4075], ["O", 0.6331, 0.8607, 0.4901], ["Sr", 0.4911, 0.1329, 0.1662], ["O", 0.9963, 0.2643, 0.8371], ["O", 0.2221, 0.7101, 0.8466], ["Hf", 0.3452, 0.7765, 0.2307], ["N", 0.1926, 0.616, 0.4731], ["Hf", 0.7337, 0.3162, 0.3088], ["Hf", 0.2345, 0.1449, 0.4657], ["N", 0.4754, 0.1744, 0.8185], ["O", 0.2272, 0.3242, 0.4988], ["O", 0.1162, 0.191, 0.305], ["N", 0.3046, 0.9344, 0.8238], ["Hf", 0.3352, 0.4458, 0.1109], ["Hf", 0.5088, 0.5334, 0.7278], ["O", 0.6902, 0.0074, 0.2011], ["N", 0.7888, 0.1459, 0.7348], ["O", 0.5165, 0.85, 0.2711], ["N", 0.1717, 0.7565, 0.2684], ["Hf", 0.436, 0.0358, 0.7206], ["O", 0.5505, 0.315, 0.3044], ["O", 0.5425, 0.1268, 0.6003], ["O", 0.9838, 0.6271, 0.2263], ["N", 0.1182, 0.4659, 0.6854], ["O", 0.207, 0.3769, 0.9603], ["O", 0.3787, 0.6273, 0.6242], ["O", 0.2168, 0.1756, 0.8293], ["Hf", 0.5094, 0.2507, 0.4654], ["O", 0.1699, 0.9946, 0.3795], ["Hf", 0.8177, 0.8184, 0.4771], ["Hf", 0.8725, 0.5616, 0.3511], ["O", 0.3801, 0.7679, 0.0512], ["O", 0.8409, 0.0144, 0.4915], ["O", 0.1753, 0.8417, 0.6329], ["Hf", 0.605, 0.3807, 0.0311], ["N", 0.0319, 0.169, 0.5329], ["O", 0.8446, 0.4275, 0.2198], ["O", 0.619, 0.6254, 0.6074], ["O", 0.8387, 0.4114, 0.9311], ["O", 0.5264, 0.5178, 0.127], ["O", 0.7224, 0.4733, 0.4109], ["Hf", 0.3267, 0.7727, 0.7178], ["Hf", 0.3562, 0.2898, 0.8686], ["Hf", 0.4792, 0.9374, 0.4351], ["Sr", 0.5244, 0.5473, 0.3672], ["O", 0.4402, 0.4106, 0.5096], ["N", 0.4134, 0.11, 0.3892], ["O", 0.8563, 0.8207, 0.1146], ["O", 0.035, 0.5596, 0.8924], ["N", 0.0149, 0.4463, 0.3843], ["N", 0.8662, 0.6452, 0.5149], ["O", 0.3454, 0.8281, 0.4108], ["O", 0.6251, 0.3998, 0.6769], ["N", 0.8828, 0.3665, 0.6177], ["Hf", 0.2036, 0.5271, 0.8516], ["Hf", 0.5019, 0.6528, 0.9791], ["Hf", 0.9866, 0.0498, 0.3894], ["Hf", 0.624, 0.2328, 0.7361], ["N", 0.442, 0.316, 0.034], ["O", 0.1243, 0.0226, 0.9937], ["O", 0.4494, 0.8776, 0.6145], ["O", 0.666, 0.2675, 0.9039], ["N", 0.497, 0.7129, 0.8041], ["O", 0.085, 0.8008, 0.0409], ["Hf", 0.0019, 0.8068, 0.2282], ["Hf", 0.1679, 0.8009, 0.4537], ["N", 0.9869, 0.9969, 0.1964], ["O", 0.7628, 0.7345, 0.3168], ["Hf", 0.7945, 0.9697, 0.7942], ["Sr", 0.985, 0.7309, 0.7197], ["Hf", 0.7685, 0.5153, 0.5989], ["Hf", 0.0485, 0.359, 0.5398], ["O", 0.1715, 0.4228, 0.195], ["O", 0.9984, 0.9685, 0.7915], ["O", 0.863, 0.8173, 0.8821], ["O", 0.6992, 0.2513, 0.1358]]}, "structure_after_r2scan": {"lattice_angstrom": [[11.263, 0.32, -0.255], [0.32, 11.175, -0.048], [-0.255, -0.048, 11.71]], "sites_fractional": [["O", 0.8361, 0.5763, 0.7417], ["Hf", 0.1482, 0.5665, 0.3025], ["Hf", 0.8275, 0.111, 0.1486], ["Hf", 0.2776, 0.475, 0.5855], ["Hf", 0.122, 0.2206, 0.9866], ["Hf", 0.2525, 0.8931, 0.9817], ["O", 0.6253, 0.9475, 0.7713], ["O", 0.6387, 0.7263, 0.0522], ["O", 0.3296, 0.5839, 0.2403], ["N", 0.2895, 0.0917, 0.6261], ["O", 0.2403, 0.1852, 0.1207], ["O", 0.5757, 0.5025, 0.9016], ["Sr", 0.8336, 0.6267, 0.9661], ["Hf", 0.155, 0.0562, 0.1981], ["N", 0.3605, 0.4304, 0.7616], ["Hf", 0.8528, 0.2348, 0.9176], ["Hf", 0.6845, 0.8307, 0.1816], ["Hf", 0.9547, 0.4338, 0.7811], ["Hf", 0.8451, 0.1848, 0.5822], ["Hf", 0.9977, 0.3257, 0.2372], ["O", 0.7973, 0.8382, 0.661], ["O", 0.2953, 0.9449, 0.1605], ["O", 0.6987, 0.2443, 0.4781], ["N", 0.8709, 0.1977, 0.3061], ["N", 0.8419, 0.0496, 0.9685], ["Hf", 0.6167, 0.8, 0.6706], ["Hf", 0.9641, 0.9081, 0.0073], ["N", 0.9639, 0.2363, 0.0782], ["O", 0.3248, 0.5668, 0.979], ["Hf", 0.1635, 0.0303, 0.7272], ["N", 0.9918, 0.8551, 0.4227], ["O", 0.6375, 0.8539, 0.4929], ["Sr", 0.4719, 0.1347, 0.1765], ["O", 0.0053, 0.2598, 0.8398], ["O", 0.2152, 0.6893, 0.79], ["Hf", 0.3346, 0.7713, 0.2247], ["N", 0.1976, 0.611, 0.4678], ["Hf", 0.7219, 0.3193, 0.3136], ["Hf", 0.2404, 0.1417, 0.4684], ["N", 0.4822, 0.1662, 0.8299], ["O", 0.2253, 0.3228, 0.4951], ["O", 0.1082, 0.1913, 0.312], ["N", 0.3065, 0.9322, 0.8177], ["Hf", 0.3254, 0.4498, 0.1033], ["Hf", 0.5121, 0.5319, 0.7328], ["O", 0.6865, 0.0052, 0.1768], ["N", 0.7898, 0.154, 0.7428], ["O", 0.5225, 0.8416, 0.2693], ["N", 0.1598, 0.7608, 0.2655], ["Hf", 0.4433, 0.0374, 0.7212], ["O", 0.5411, 0.3002, 0.3105], ["O", 0.5461, 0.1401, 0.6158], ["O", 0.979, 0.6236, 0.2366], ["N", 0.1181, 0.4556, 0.6799], ["O", 0.2089, 0.3763, 0.9626], ["O", 0.3835, 0.6192, 0.6187], ["O", 0.2198, 0.1627, 0.8488], ["Hf", 0.5153, 0.2443, 0.4707], ["O", 0.1737, 0.9929, 0.3824], ["Hf", 0.8233, 0.8258, 0.4864], ["Hf", 0.8639, 0.5625, 0.3504], ["O", 0.3795, 0.7745, 0.0525], ["O", 0.8386, 0.025, 0.4905], ["O", 0.1879, 0.8579, 0.6178], ["Hf", 0.5951, 0.3766, 0.0359], ["N", 0.0335, 0.1659, 0.5369], ["O", 0.8289, 0.4301, 0.226], ["O", 0.6124, 0.6248, 0.6085], ["O", 0.8464, 0.4158, 0.9156], ["O", 0.5154, 0.5208, 0.1164], ["O", 0.7109, 0.4824, 0.4108], ["Hf", 0.3348, 0.7733, 0.7133], ["Hf", 0.3536, 0.2813, 0.8686], ["Hf", 0.4798, 0.9201, 0.4295], ["Sr", 0.4932, 0.5753, 0.4177], ["O", 0.4396, 0.4017, 0.5179], ["N", 0.4167, 0.098, 0.4024], ["O", 0.8602, 0.8083, 0.1078], ["O", 0.0352, 0.5597, 0.8794], ["N", 0.0116, 0.446, 0.3825], ["N", 0.8605, 0.6451, 0.5113], ["O", 0.3558, 0.8011, 0.4018], ["O", 0.6345, 0.4008, 0.6841], ["N", 0.885, 0.3661, 0.6149], ["Hf", 0.2046, 0.5257, 0.8451], ["Hf", 0.4964, 0.6523, 0.9789], ["Hf", 0.9825, 0.0573, 0.3956], ["Hf", 0.6218, 0.2384, 0.7508], ["N", 0.435, 0.3122, 0.0331], ["O", 0.1172, 0.0281, 0.0126], ["O", 0.454, 0.8758, 0.6089], ["O", 0.6729, 0.271, 0.9141], ["N", 0.5014, 0.7136, 0.8032], ["O", 0.1162, 0.7999, 0.9874], ["Hf", 0.979, 0.8059, 0.2538], ["Hf", 0.1749, 0.7988, 0.4529], ["N", 0.9801, 0.9883, 0.2], ["O", 0.7885, 0.7611, 0.3128], ["Hf", 0.8119, 0.9719, 0.7949], ["Sr", 0.0007, 0.7314, 0.7228], ["Hf", 0.7672, 0.5195, 0.5921], ["Hf", 0.0464, 0.3582, 0.5359], ["O", 0.1629, 0.4224, 0.191], ["O", 0.9963, 0.9762, 0.7561], ["O", 0.8799, 0.8199, 0.8806], ["O", 0.6898, 0.2543, 0.1444]]}, "run_times": ["r²SCAN and HSE06 on the channel's crystal in our DFT code (4 atoms): 11 s on 16 vCPUs (Intel Xeon).", "melt, quench and vibrations of the glass with PET-MAD, 6 runs (106 atoms): 1,792 to 1,857 s each on 4 vCPUs (AMD EPYC).", "r²SCAN relaxation of the glass in our DFT code, 6 runs (106 atoms): 290 to 1,511 s each on 16 vCPUs (AMD EPYC, Intel Xeon).", "levels of the glass in our DFT code, once with HSE06 and twice with dielectric-dependent PBE0, 6 runs (106 atoms): 630 to 1,438 s each on 16 vCPUs (AMD EPYC, Intel Xeon).", "melt and quench of the insulator on the channel with PET-MAD, 10 runs (282 atoms): 533 to 1,415 s each on 16 vCPUs (AMD EPYC, Intel Xeon).", "r²SCAN relaxation of the stack in our DFT code, 10 runs (372 atoms): 473 to 974 s each on 16 vCPUs (AMD EPYC, Intel Xeon)."]}